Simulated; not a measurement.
{"formula": "ZnAl2Se3S", "space_group": "P1", "property": "surface energy and band edges", "of": {"face": "(1 0 -1)", "terminations": ["S, with Zn at 0.60 Å beneath it as cut", "Se, with Al at 0.55 Å, Se at 1.10 Å and Al at 1.86 Å beneath it as cut"]}, "method": {"name": "r²SCAN on a slab", "program": "dft"}, "notes": ["The cut breaks 3.0 Al–S (2.28 Å) and 3.0 Zn–Se (2.46 Å) bonds per nm², for the two new faces together.", "The slab's two sides differ, so its energy and stress are their means, and any pair of numbers is in the order of the terminations.", "The slab is bare and stoichiometric. A learned potential (PET-OMat) chose its cut.", "The remaining notes are on the crystal's structure and ground state.", "The gap in r²SCAN is typically 20 to 30% too narrow, by our tests."], "caution": "Some of these results are doubtful; see the notes after them.", "structure": {"cell": {"a": 5.504, "b": 5.517, "c": 6.625, "alpha": 114.62, "beta": 113.78, "gamma": 90.62}, "sites": [["Zn", "1a", 0, 0, 0], ["Al", "1a", 0.5109, 0.5101, 0.9999], ["Al", "1a", 0.7537, 0.2659, 0.5098], ["Se", "1a", 0.1349, 0.1237, 0.7368], ["Se", "1a", 0.3843, 0.8765, 0.2668], ["Se", "1a", 0.8911, 0.4033, 0.2669], ["S", "1a", 0.63, 0.6201, 0.7523]], "relaxed_in": "r²SCAN", "starting_structure": "a calculated one from the Open Quantum Materials Database", "slab": {"atoms": 35, "thickness_A": 24.4, "surface_cell": {"a": 5.52, "b": 6.64, "gamma": 66.0}}}, "values": {"mean_surface_energy_J_per_m2": null, "ionisation_energy_eV": null, "electron_affinity_eV": null}, "ground_state": {"method": "r²SCAN", "program": "dft", "energy_above_hull_meV_per_atom": 6, "magnetic_order": "none"}, "notes_on_the_results": {"notes": ["As cut, the slab has an electric field inside, from a polar cut or from charge that passes between its sides, and it wasn't relaxed. Another termination of this face needn't have one. Such a field tilts a slab's levels, and makes its energy depend on its thickness. So its figures are unreliable, and none is given as a value."], "on_the_method": {"known_error": "None applies, since it gives no value."}}, "run_times": {"this_property": ["The learned potential PET-OMat, first guess at the structure, which DFT may not use (7 atoms): 6 s on 4 vCPUs (AMD EPYC).", "The learned potential PET-OMat, screening and relaxations of candidate slabs, 6 runs (at most 128 atoms): from 41 s (1 face) to 3.6 min (13 faces) on 16 vCPUs, summing to 8.9 min.", "r²SCAN single point, 25 runs: from 20 s (42 atoms, 6 k-points, cell with vacuum) to 2.1 min (35 atoms, 90 k-points, cell with vacuum) on 16 vCPUs (AMD EPYC), summing to 24 min.", "r²SCAN single point, 6 runs: from 10 s (7 atoms, 80 k-points) to 16 s (14 atoms, 40 k-points) on 4 vCPUs (AMD EPYC), summing to 75 s.", "r²SCAN relaxation in a fixed cell, 2 runs (6 k-points, cell with vacuum): 52 s (56 atoms, 8 steps) and 53 s (42 atoms, 11 steps) on 16 vCPUs (AMD EPYC).", "r²SCAN single point with band energies (56 atoms, 8 k-points, bands at 22 k-points, cell with vacuum): 99 s on 16 vCPUs (AMD EPYC).", "r²SCAN single point with band energies, 2 runs (7 atoms, bands at 1 k-point): 10 s (48 k-points) and 11 s (4×4×4 k-mesh) on 4 vCPUs (AMD EPYC).", "HSE06 single point (7 atoms, 4×4×4 k-mesh): 16 s on 16 vCPUs (AMD EPYC).", "HSE06 single point (42 atoms, 6 k-points, cell with vacuum): 1.9 min on 16 vCPUs (AMD EPYC).", "Together these used 10 vCPU-hours.", "These runs were for 8 cuts of its faces together."]}}